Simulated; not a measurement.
{"formula": "TaRuSb", "space_group": "F-43m", "property": "point defect", "of": {"defect": "Sb vacancy"}, "method": {"name": "DD-RSH-CAM supercell at one k-point, with the atoms held where r²SCAN left them after a search in PBEsol, and corrected for its size, with a higher spin's energy counted from its closed shell's by a second code", "program": "VASP 6.6.1, with our DFT code for the band gap and the permittivities, our DFT code for the energy of a higher spin against its closed shell, and pydefect 0.10.1 for the correction", "known_error": "This sort of defect wasn't checked systematically, but donors' levels deeper than 0.1 eV were 0.4 eV from measured ones on average, and anion vacancies' 0.2 eV. None of those checks against measurement had a state whose energy was counted from its closed shell's by a second code, as one is here."}, "caution": "Some of these results are doubtful; see the notes after them.", "structure": {"cell": {"a": 6.153}, "sites": [["Ta", "4a", 0, 0, 0], ["Ru", "4c", 0.25, 0.25, 0.25], ["Sb", "4b", 0.5, 0.5, 0.5]], "relaxed_in": "r²SCAN", "starting_structure": "a calculated one from the Materials Project"}, "values": {"host_band_gap_eV": 1.11, "stable_charges": [1, 0, -1, -2, -3], "transition_levels": [{"charges": "+1/0", "above_valence_band_eV": 0.64, "below_conduction_band_eV": 0.46}, {"charges": "0/-1", "above_valence_band_eV": 0.77, "below_conduction_band_eV": 0.34}, {"charges": "-1/-2", "above_valence_band_eV": 0.89, "below_conduction_band_eV": 0.22}, {"charges": "-2/-3", "above_valence_band_eV": 1.02, "below_conduction_band_eV": 0.09}]}, "ground_state": {"method": "r²SCAN", "program": "our DFT code", "energy_above_hull_meV_per_atom": 0, "magnetic_order": "none"}, "notes_on_the_results": {"notes": ["Charges from +3 to −3 were calculated, in a supercell of 48 atoms whose images lie 10.7 Å apart. There, at one mean-value k-point, away from Γ, VASP relaxed 17 defect structures with PBEsol, and then, with r²SCAN, the best at each charge that the defect held. A relaxation stops, often at its first step in the second functional, once it is predicted to gain under 4 meV more in the first or 8 meV in the second, and that gain is counted. One that runs out of steps may have up to 50 meV left. The size correction (after Kumagai and Oba) uses a static permittivity of 30.", "VASP then ran DD-RSH-CAM on five of the defect's structures and on the perfect cell, with the atoms held. Those are the states that were stable in r²SCAN or might become so, and the hybrid hasn't tested any other charge. The valence-band top is the perfect cell's highest level, moved by r²SCAN's step from its k-point to the true top, and the gap of 1.1 eV is DD-RSH-CAM's by our DFT code. These values leave out spin–orbit coupling, which narrows the ground state's gap by 0.03 eV. DD-RSH-CAM's share of exact exchange falls from 100% at short range to 6% at long range, which is the inverse of the crystal's electronic permittivity, and is half way between at 0.3 Å. Where a band edge is made of d levels whose shell isn't full, DD-RSH-CAM's gap can be far too wide: by 1 to 3 eV in the monoxides from MnO to NiO (Liu et al., 2020, J. Phys.: Condens. Matter 32, 015502). In our tests it is 0.7 eV too wide in TiO₂, whose shell is empty, and in LiCoO₂, whose cobalt has no moment, it is 6.5 eV where HSE06 gives 4.2.", "As the Fermi level rises through the gap, the defect's charge goes from +1 to 0, then −1, then −2, then −3. (+1/0) lies 0.64 eV above the valence-band top and 0.46 eV below the conduction-band bottom. (0/−1) lies 0.77 eV above the valence-band top and 0.34 eV below the conduction-band bottom. (−1/−2) lies 0.89 eV above the valence-band top and 0.22 eV below the conduction-band bottom. (−2/−3) lies 1.02 eV above the valence-band top and 0.09 eV below the conduction-band bottom.", "Counting from the valence-band top, the study from r²SCAN's energies, in HSE06's gap of 1.3 eV, has (+1/0) at 0.77 eV; (0/−1) at 0.88 eV; (−1/−2) at 1.02 eV; (−2/−3) at 1.14 eV. That puts (+1/0) 0.52 eV, (0/−1) 0.41 eV, (−1/−2) 0.27 eV and (−2/−3) 0.16 eV below HSE06's conduction-band bottom.", "At a charge of +1, its 4 nearest Ru (at first 2.66 Å away) move about 0.1 Å inwards, and its 6 nearest Ta (at first 3.08 Å away) move about 0.05 Å outwards. At a charge of 0, with one unpaired electron and 71% of the atoms' spin on six Ta, its 4 nearest Ru (at first 2.66 Å away) move about 0.05 Å inwards, and its 6 nearest Ta (at first 3.08 Å away) move by under 0.05 Å on average. At a charge of −1, with two unpaired electrons and 67% of the atoms' spin on five Ta, its 4 nearest Ru (at first 2.66 Å away) move about 0.05 Å inwards, and its 6 nearest Ta (at first 3.08 Å away) move by under 0.05 Å on average. At a charge of −2, with one unpaired electron and 68% of the atoms' spin on five Ta, its 4 nearest Ru (at first 2.66 Å away) move by under 0.05 Å on average, and its 6 nearest Ta (at first 3.08 Å away) move about 0.05 Å inwards. At a charge of −3, with two unpaired electrons and 64% of the atoms' spin on six Ta, its 4 nearest Ru (at first 2.66 Å away) move by under 0.05 Å on average, and its 6 nearest Ta (at first 3.08 Å away) move about 0.05 Å inwards.", "Where a closed shell's last filled and first empty orbitals lay close in energy and were at least partly localised, our DFT code relaxed it in r²SCAN both without spin and as a triplet. For the charge of −3, where they lay 0.30 eV apart, the triplet was then relaxed in VASP too, and there it lies 0.03 eV lower than the closed shell, and so takes its place. So the spin at −3 is unsure in r²SCAN. Our DFT code then ran DD-RSH-CAM on both spins, each held at its own structure in r²SCAN. The higher spin's energy is VASP's for the closed shell plus our DFT code's difference, and its atoms' spins are our DFT code's, by Hirshfeld's partition. In DD-RSH-CAM the triplet at −3 is 0.02 eV lower than the closed shell, and takes its place. That is too near for DD-RSH-CAM to settle the spin. No state with opposed spins and no net moment was sought.", "This method has missed carriers that trap themselves on low-spin Co in its oxides, so it may miss one on Ru here, and a level near a band edge may in truth be deeper. That near the conduction-band bottom, and at so high a charge, (−1/−2) and (−2/−3) may not lie in the gap at all, given the error of the correction for the cell's size.", "Each charge's spin was chosen in PBEsol, unless a triplet was run as above, and at a k-point that splits degenerate levels, so a higher one may be the true one.", "The charges 0, −1 and −2 are stable by 0.07 eV at most, which is within this method's error, so they may not all be stable.", "The remaining notes are on the crystal's structure and ground state.", "Without spin–orbit coupling, a narrow gap in r²SCAN of a compound of Sb, Te, Hg or Tl can be too wide as well as too narrow."]}, "run_times": {"this_property": ["Our DFT code, r²SCAN DFPT permittivity and Born charges with their ground state (3 atoms, 6×6×6 k-mesh, further k-points of its own for the field's response): 7 s on 4 vCPUs (AMD EPYC).", "Our DFT code, RPA@r²SCAN dielectric matrix at one q-point with its ground state (3 atoms, 2×2×2 k-mesh, 523 empty bands, 150 eV screening cutoff): 4 s on 4 vCPUs (AMD EPYC).", "Our DFT code, DD-RSH-CAM single point (3 atoms, 6×6×6 k-mesh): 15 s on 16 vCPUs (AMD EPYC).", "Our DFT code, DD-RSH-CAM's screened stand-in single point with band energies (3 atoms, 6×6×6 k-mesh, bands at 3 k-points): 28 s on 16 vCPUs (AMD EPYC).", "Our DFT code, r²SCAN single point (3 atoms, 6×6×6 k-mesh): 5 s on 4 vCPUs (AMD EPYC).", "Our DFT code, HSE06 single point with band energies (3 atoms, 6×6×6 k-mesh, bands at 3 k-points): 19 s on 16 vCPUs (AMD EPYC).", "Our DFT code, r²SCAN single point with band energies (3 atoms, 7×7×7 k-mesh, bands at 4 k-points): 5 s on 4 vCPUs (AMD EPYC).", "Our DFT code, r²SCAN DFPT Γ-point phonons, permittivity and Born charges with their ground state (3 atoms, 6×6×6 k-mesh, further k-points of its own for the field's response): 13 s on 4 vCPUs (AMD EPYC).", "pydefect, finite-size charge corrections, 26 runs: 2 to 3 s each on 4 vCPUs, summing to 61 s.", "Our DFT code, r²SCAN relaxation of a supercell's atoms, to compare its spins, 2 runs (47 atoms, 1 k-point): 46 s (1 step) and 12 min (spin-polarised, 4 steps) on 4 vCPUs (Intel Xeon).", "Our DFT code, DD-RSH-CAM single point of a supercell, to compare its spins, 2 runs (47 atoms, 1 k-point): 3.2 min and 7.1 min (spin-polarised) on 4 vCPUs (Intel Xeon).", "Its runs, timed or not, include those on the perfect crystal, and the semilocal search for the defect's structures."]}}